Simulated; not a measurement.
{"formula": "Ba6Au3Zn", "space_group": "P2_1/m", "property": "Bader charges", "method": {"name": "r²SCAN, with Bader's analysis of the density", "program": "our DFT code", "known_error": "In our tests on over 100 crystals, our DFT code's and VASP's mean charges of an element differed by 0.01 e in the median, and by about 0.3 e at most, in perchlorates, where our DFT code's match a calculation with all the electrons."}, "notes": ["Sites are numbered by element in the order of the structure's list, and are given only where an element's atoms differ by 0.05 e or more.", "A Bader charge is not an oxidation state: in a salt it's usually smaller, and in an alloy it also counts how the atoms share the space.", "Our own script averages the atoms' charges, and gives any maximum of the density on a bond between two like atoms of a non-metal or metalloid to those atoms.", "Electrons between the atoms, as in an electride, count as an atom's unless the density has a maximum there.", "The values leave out spin–orbit coupling."], "values": {"mean_charges_e": {"Ba": 0.96, "Au": -1.5, "Zn": -1.29}, "charges_of_unlike_sites_e": {"Ba1": 0.88, "Ba2": 1.0, "Ba3": 1.11, "Ba4": 0.82, "Ba5": 1.05, "Ba6": 0.91, "Au1": -1.69, "Au2": -1.22, "Au3": -1.59}, "mean_basin_volumes_Å3": {"Ba": 40.1, "Au": 44.9, "Zn": 46.6}}, "structure": {"cell": {"a": 12.083, "b": 4.61, "c": 16.15, "beta": 110.16}, "sites": [["Ba", "2e", 0.0114, 0.25, 0.1139], ["Ba", "2e", 0.252, 0.25, 0.8099], ["Ba", "2e", 0.3382, 0.25, 0.5968], ["Ba", "2e", 0.3439, 0.25, 0.3255], ["Ba", "2e", 0.6284, 0.25, 0.9186], ["Ba", "2e", 0.9364, 0.25, 0.5896], ["Au", "2e", 0.1738, 0.25, 0.9883], ["Au", "2e", 0.5831, 0.25, 0.5227], ["Au", "2e", 0.8414, 0.25, 0.3596], ["Zn", "2e", 0.5655, 0.25, 0.2319]], "relaxed_in": "r²SCAN", "starting_structure": "a calculated one from the Alexandria database"}, "ground_state": {"method": "r²SCAN", "program": "our DFT code", "energy_above_hull_meV_per_atom": 52, "magnetic_order": "none"}, "run_times": {"this_property": ["Our DFT code, r²SCAN single point with Bader charges (20 atoms, 108 k-points): 36 s on 16 vCPUs (Intel Xeon)."]}}